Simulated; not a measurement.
{"material": "amorphous ZnSnO₃", "nominal_atomic_percent": {"O": 60.0, "Sn": 20.0, "Zn": 20.0}, "how_its_cells_were_made": "The learned potential PET-MAD-S 1.6 cooled 6 melts of about 100 atoms (starting temperature 3100 to 3600 K) at 67 to 78 K/ps, with its pressure corrected to DFT's, to 45% of their starting temperature, and then to 300 K in a few ps. VASP, in r²SCAN+rVV10 without spin, then relaxed each glass's atoms and volume at 0 K. Springs kept the hot anions from pairing. So fast a quench leaves more disorder than a real glass has, and the composition may really crystallise or unmix.", "cell": "Number 6 of 6. One cell's values scatter about the glass's.", "atoms_in_the_cell": {"O": 60, "Sn": 20, "Zn": 20}, "structure": {"method": "A learned potential's quench, last relaxed in r²SCAN+rVV10 by our DFT code.", "cubic_cell_side_angstrom": 10.787, "positions_angstrom": {"O": [[9.7, 4.12, 5.74], [9.73, 6.99, 1.65], [8.51, 7.67, 9.63], [3.88, 9.66, 6.56], [4.54, 4.33, 0.22], [7.53, 2.09, 5.07], [2.23, 1.05, 7.08], [0.42, 0.12, 2.05], [6.39, 4.56, 5.55], [3.36, 6.87, 6.03], [9.7, 2.07, 0.03], [1.88, 5.73, 8.02], [3.94, 5.1, 3.0], [8.34, 1.07, 2.22], [3.55, 9.55, 1.34], [9.16, 4.67, 0.4], [5.96, 9.95, 4.79], [2.64, 8.37, 8.84], [9.26, 9.79, 0.69], [9.94, 1.1, 7.48], [4.08, 0.26, 9.19], [0.02, 7.07, 6.51], [10.04, 3.7, 2.78], [7.57, 3.42, 8.39], [6.95, 2.53, 0.47], [2.33, 3.37, 8.99], [1.15, 9.44, 6.44], [6.29, 0.78, 7.16], [2.57, 8.17, 4.05], [5.72, 0.22, 2.34], [1.19, 8.47, 0.75], [6.28, 9.67, 0.21], [6.21, 7.51, 5.76], [2.42, 4.04, 5.64], [2.0, 3.19, 3.16], [10.12, 3.89, 8.71], [0.83, 5.71, 3.83], [10.63, 9.07, 8.88], [8.63, 6.93, 4.54], [4.69, 2.9, 7.67], [6.75, 5.58, 9.87], [8.88, 10.39, 4.64], [5.05, 7.72, 3.37], [5.09, 2.66, 3.25], [8.23, 6.14, 7.48], [6.05, 8.44, 8.47], [10.52, 6.37, 9.51], [2.96, 1.99, 0.94], [6.33, 7.19, 1.17], [1.34, 0.31, 9.81], [4.74, 5.45, 8.12], [1.49, 4.83, 0.69], [8.34, 9.1, 6.88], [2.61, 0.11, 3.53], [7.67, 8.81, 2.88], [7.95, 0.47, 9.43], [4.3, 1.37, 5.31], [0.01, 8.82, 3.45], [7.28, 4.79, 2.46], [0.28, 1.84, 4.8]], "Sn": [[5.62, 8.93, 1.97], [9.01, 2.13, 8.94], [8.6, 5.2, 9.35], [9.47, 7.8, 7.82], [1.88, 7.61, 7.17], [0.75, 10.72, 7.92], [1.79, 9.24, 2.56], [3.13, 3.91, 1.54], [7.62, 8.8, 5.0], [6.03, 1.1, 4.21], [8.19, 5.31, 5.61], [7.25, 0.56, 0.54], [4.46, 8.4, 5.11], [8.53, 3.18, 1.58], [3.26, 4.38, 7.42], [9.38, 10.08, 2.73], [10.15, 8.06, 0.02], [0.96, 4.75, 9.53], [4.31, 0.91, 7.28], [0.47, 3.83, 4.52]], "Zn": [[6.6, 2.77, 6.74], [10.69, 5.32, 1.82], [7.11, 10.11, 8.07], [9.31, 1.35, 5.47], [6.65, 7.75, 10.15], [4.33, 9.15, 8.53], [2.32, 10.72, 5.42], [1.17, 1.48, 3.08], [3.51, 2.92, 4.46], [2.84, 1.68, 9.83], [5.95, 6.71, 7.48], [2.76, 6.18, 4.07], [10.65, 0.45, 0.25], [5.57, 4.05, 9.3], [7.96, 6.77, 2.36], [6.01, 5.28, 0.96], [10.66, 7.27, 4.51], [3.88, 0.72, 1.97], [5.75, 4.46, 3.66], [2.47, 9.46, 10.42]]}}, "density": {"method": "The volume that VASP's r²SCAN+rVV10 gave after the learned potential's quench.", "known_error": "It was 4% from the measured density (root mean square) in 45 oxide glasses and dense films.", "g_per_cm3": 6.14}, "thermal_conductivity": {"method": "Calculated by the harmonic theory of Allen and Feldman, in r²SCAN+rVV10 without spin, by our plane-wave PAW DFT code. That relaxed the cell's atoms again at its volume, to 0.003 eV/Å, and found its force constants by perturbation theory, at 500 eV and Γ. They were interpolated to 4×4×4 wavevectors, with the long-ranged forces of the Born charges. A mode's diffusivity sums its couplings to the others by the heat flux, and we gave that sum's delta function a Gaussian's standard deviation of 0.99 meV, which is four spacings of the lower half of the modes. The modes have Bose–Einstein statistics, and the structure is frozen at every temperature. Anharmonicity, the long free paths of sound waves, any electrons' heat and a film's interfaces are left out.", "known_error": "It usually reads low, and it failed its check on films. For about 55 bulk oxide glasses at room temperature, it gave a median 0.8 of the measured value, and 0.65 to 1.1 for eight in ten. About a quarter of those were measured as diffusivities, which we multiplied by our own heat capacities. For 19 oxide and nitride films the median was 0.8 too, but that range was 0.5 to 1.6, and it predicted the changes between one laboratory's films no better than assuming none. In–Zn and In–Ga–Zn oxides read 0.45 to 0.75, and no oxide of Hf or Zr could be checked. Other temperatures are nearly unchecked, and the cold values can be much lower still, as Si₃N₄'s was at 100 K.", "at_300_k_w_per_m_k": 0.764, "along_x_y_and_z_at_300_k_w_per_m_k": [0.754, 0.771, 0.769], "by_temperature_w_per_m_k": {"100 K": 0.442, "150 K": 0.573, "200 K": 0.661, "250 K": 0.722, "300 K": 0.764, "400 K": 0.816, "500 K": 0.845, "600 K": 0.861}}, "dielectric_response": {"method": "Perturbation theory in r²SCAN+rVV10 by our DFT code, on a shifted 2×2×2 mesh, with the ions' part from the harmonic modes at Γ. One soft mode can dominate that part in a cell.", "known_error": "These weren't themselves checked against measurements. In 356 oxide cells both constants were a median 2% above those of a method in VASP, whose static constant erred by about 25% against measured oxides. That one was 1.6 to 1.8 times too high for five of nine films with much La or Zr, and only 0.4 to 0.6 of the four highest measured constants, those of Nb₂O₅, SrTa₂O₆, LaLuO₃ and a bismuth borate.", "electronic_dielectric_constant": 4.28, "static_dielectric_constant": 15.6, "mean_born_charges_e": {"O": -2.05, "Sn": 3.96, "Zn": 2.19}}, "run_times": ["r²SCAN+rVV10 relaxation, perturbation theory with a field and Allen–Feldman sums in our DFT code (100 atoms): 648 s on 16 vCPUs (AMD EPYC)."]}